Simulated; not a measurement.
{"formula": "LiTl2ZnCl5", "space_group": "Cmc2_1", "property": "relaxed structure and formation energy", "method": {"name": "r²SCAN+rVV10", "program": "our DFT code"}, "notes": ["A learned potential took the relaxation's first steps, and DFT finished it. No distortion of lower symmetry was looked for, except any that an order of spins or orbitals brings, so the crystal may be unstable against one.", "The values with spin–orbit coupling rest on a further run, with no atom moved. All the others leave it out. In our tests on six compounds, our DFT code and VASP differed by 0.01 eV per atom on average in the coupling's effect on the formation energy.", "The hull is built from a list of measured and predicted phases of these elements, in the same method. Most of those were relaxed by a learned potential and then loosely by DFT, which in a few left the potential's cell as it was.", "Without spin–orbit coupling, which lowers free atoms of Tl, Pb, Bi and Po, the cohesive energy is too high.", "A label such as Tl1 counts that element's sites, in the structure's order.", "The formation energy is relative to bcc Li, hcp Tl, hcp Zn and Cl₂ molecules.", "Our list of phases has no other structure of this formula, so none was compared.", "Without spin–orbit coupling, the gap in r²SCAN+rVV10 of a halide of Tl or Pb is typically about 10% too narrow.", "With spin–orbit coupling a gap in r²SCAN+rVV10 is usually too narrow, so it needn't be nearer the real one than the gap without."], "values": {"formation_energy_eV_per_atom": -1.481, "energy_above_hull_meV_per_atom": 29, "cohesive_energy_eV_per_atom": 3.1, "band_gap_eV": 2.97, "gap_is_direct": false, "least_direct_gap_eV": 3.28, "density_g_per_cm3": 4.8, "volume_Å3_per_atom": 25.3, "magnetic_order": "none", "formation_energy_with_spin_orbit_eV_per_atom": -1.442, "band_gap_with_spin_orbit_eV": 2.69, "least_direct_gap_with_spin_orbit_eV": 3.21, "dimensions_of_bonding": 3, "is_polar": true, "nearest_neighbours_Å": {"Zn–Cl": 2.23, "Li–Cl": 2.38, "Tl–Cl": 3.02}, "neighbours": {"Li": "5 Cl (1 at 2.38, 2 at 2.45 and 2 at 2.74 Å) [LiCl₅ square pyramid; 1 more Cl at 3.28 Å]", "Tl1": "7 Cl at 3.02 to 3.49 Å [1 more Cl at 3.63 Å]", "Tl2": "7 Cl at 3.13 to 3.37 Å", "Zn": "4 Cl (1 at 2.23, 1 at 2.27 and 2 at 2.32 Å) [ZnCl₄ tetrahedron]", "Cl1": "2 Zn at 2.32 Å (110° apart)", "Cl2": "2 Li at 2.45 Å (102° apart) and 3 Tl (1 at 3.06 and 2 at 3.15 Å)", "Cl3": "1 Zn at 2.27 Å, 2 Li at 2.74 Å and 3 Tl (1 at 3.37 and 2 at 3.49 Å)", "Cl4": "1 Li at 2.38 Å and 4 Tl (2 at 3.02 and 2 at 3.13 Å)", "Cl5": "1 Zn at 2.23 Å and 4 Tl (2 at 3.18 and 2 at 3.36 Å)"}, "shortest_distances_of_other_pairs_Å": {"Li–Zn": 3.68, "Li–Li": 3.81, "Tl–Tl": 3.81, "Zn–Zn": 3.81, "Li–Tl": 3.9}, "lowest_mixture_of_other_formulas": [{"formula": "Tl3ZnCl5", "space_group": "I4/mcm", "share_of_atoms": 0.667, "formation_energy_eV_per_atom": -1.317, "structure_is_from": "Alexandria"}, {"formula": "Li2ZnCl4", "space_group": "Fd-3m", "share_of_atoms": 0.259, "formation_energy_eV_per_atom": -1.831, "structure_is_from": "the Materials Project"}, {"formula": "LiCl", "space_group": "Fm-3m", "share_of_atoms": 0.074, "formation_energy_eV_per_atom": -2.126, "structure_is_from": "the Materials Project"}], "energy_above_that_mixture_meV_per_atom": 29}, "structure": {"cell": {"a": 3.807, "b": 18.221, "c": 13.13}, "sites": [["Li", "4a", 0, 0.2196, 0], ["Tl", "4a", 0, 0.1279, 0.3506], ["Tl", "4a", 0, 0.1409, 0.7147], ["Zn", "4a", 0, 0.4386, 0.5965], ["Cl", "4a", 0, 0.0398, -0.0001], ["Cl", "4a", 0, 0.294, 0.3837], ["Cl", "4a", 0, 0.3179, 0.6404], ["Cl", "4a", 0, 0.3488, 0.0261], ["Cl", "4a", 0, 0.5023, 0.7419]], "relaxed_in": "r²SCAN+rVV10", "before_relaxation": {"source": "a calculated one from the Alexandria database", "space_group": "Cmc2_1", "cell": {"a": 3.893, "b": 19.24, "c": 13.344}, "sites": [["Li", "4a", 0, 0.2174, 0], ["Tl", "4a", 0, 0.1333, 0.3579], ["Tl", "4a", 0, 0.1354, 0.7184], ["Zn", "4a", 0, 0.436, 0.6015], ["Cl", "4a", 0, 0.0418, 0.0068], ["Cl", "4a", 0, 0.293, 0.3815], ["Cl", "4a", 0, 0.3201, 0.6387], ["Cl", "4a", 0, 0.3408, 0.0311], ["Cl", "4a", 0, 0.4987, 0.7442]]}}, "notes_on_the_results": {"notes": ["Through its 5 Cl, Li shares edges with 2 Li and 6 Tl, and corners with 4 Tl and 2 Zn. Through its 7 Cl, Tl1 shares faces with 2 Tl, edges with 3 Li, 4 Tl and 2 Zn, and corners with 2 Li and 4 Tl. Through its 7 Cl, Tl2 shares faces with 2 Tl, edges with 3 Li and 4 Tl, and corners with 2 Li, 4 Tl and 3 Zn. Through its 4 Cl, Zn shares edges with 2 Tl, and corners with 2 Li, 3 Tl and 2 Zn (Zn–Cl–Zn 110°).", "No moments survive from a start with parallel spins.", "The band gap is indirect, from the zone-boundary point k = (0, 1, 0) to a point near k = (0.5, 0, 0). The least direct gap lies at the zone-boundary point k = (0, 1, 0). Here k is in the reciprocal axes of the conventional cell."], "on_the_method": {"known_error": "On compounds with a large volume per atom in our tests, it missed measured formation enthalpies by 0.06 eV per atom and volumes by 1.7% on average. Its competing phases and elements may have used any of our builds. Put on one zero, their energies agreed within 0.13 meV per atom in nine of ten, but about one magnetic run in fifty ended in another state."}}, "run_times": {"relaxation_and_ground_state": ["The learned potential PET-MAD, first guess at the structure, which DFT may not use (18 atoms): 12 s on 4 vCPUs (Intel Xeon).", "Our DFT code, r²SCAN+rVV10 single point, 2 runs (18 atoms, 20 k-points): 15 s and 22 s (spin-polarised) on 4 vCPUs (Intel Xeon).", "Our DFT code, r²SCAN+rVV10 relaxation, 2 runs (18 atoms): 11 s (80 k-points, 2 steps) and 20 s (20 k-points, 8 steps) on 16 vCPUs (Intel Xeon).", "Our DFT code, r²SCAN+rVV10 single point with band energies (18 atoms, 20 k-points, bands at 48 k-points): 12 s on 16 vCPUs (Intel Xeon).", "Our DFT code, r²SCAN+rVV10 single point with band energies (18 atoms, 20 k-points, bands at 10 k-points): 16 s on 4 vCPUs (AMD EPYC).", "Our DFT code, r²SCAN+rVV10+SOC single point with band energies, 2 runs (18 atoms, 20 k-points): 25 s (with a search for the band edges over many further k-points) and 27 s (bands at 10 k-points) on 16 vCPUs (Intel Xeon).", "Together these used 30 vCPU-minutes."]}}